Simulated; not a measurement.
{"formula": "TlBeMnTe3", "space_group": "Cmcm", "property": "band gap", "method": {"name": "HSE06, without phonons or spin–orbit coupling", "program": "dft", "known_error": "In our tests HSE06 left no gap in two magnets that are measured to have one of about 1 eV or more."}, "notes": ["The calculation keeps the crystal's symmetry, so it could miss a gap that needs orbitals or charges to order, or atoms to pair.", "The remaining notes are on the crystal's structure and ground state.", "r²SCAN+rVV10 can give a metal moments that are too large, or that the real one lacks, and can choose the wrong order."], "structure": {"cell": {"a": 4.01, "b": 14.778, "c": 10.821}, "sites": [["Tl", "4c", 0, 0.2511, 0.25], ["Be", "4c", 0, 0.5398, 0.25], ["Mn", "4a", 0, 0, 0], ["Te", "4c", 0, 0.94, 0.25], ["Te", "8f", 0, 0.3741, 0.5566]], "relaxed_in": "r²SCAN+rVV10", "starting_structure": "a calculated one from the Open Quantum Materials Database"}, "values": {"band_gap_eV": 0.0}, "ground_state": {"method": "r²SCAN+rVV10", "program": "dft", "energy_above_hull_meV_per_atom": 54, "band_gap_eV": 0.0, "band_gap_with_spin_orbit_eV": 0.0, "magnetic_order": "ferromagnetic"}, "notes_on_the_results": {"notes": ["It isn't counted as a half-metal in HSE06: the minority spin has a gap of 1.52 eV, but the Fermi level lies at or beyond its lower edge."]}, "run_times": {"this_property": ["HSE06 single point with band energies (12 atoms, 81 k-points, bands at 10 k-points, spin-polarised): 2.4 min on 16 vCPUs (Intel Xeon).", "HSE06 single point with band energies (12 atoms, 81 k-points, bands at 10 k-points, spin-polarised): 80 s on 32 vCPUs (Intel Xeon).", "PBEsol+U single point, 2 runs (12 atoms, 10 k-points, spin-polarised): 10 to 12 s each on 4 vCPUs (Intel Xeon).", "PBEsol+U search for the lowest filling of the orbitals (12 atoms, 10 k-points, spin-polarised, light settings): 13 s on 4 vCPUs (Intel Xeon).", "Together these used 83 vCPU-minutes."]}}